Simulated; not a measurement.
{"formula": "KSrPmBr6", "space_group": "P-31c", "property": "relaxed structure and formation energy", "method": {"name": "r²SCAN+rVV10", "program": "our DFT code"}, "notes": ["A learned potential took the relaxation's first steps, and DFT finished it. No distortion of lower symmetry was looked for, except any that an order of spins or orbitals brings, so the crystal may be unstable against one.", "The hull is built from a list of measured and predicted phases of these elements, in the same method. Most of those were relaxed by a learned potential and then loosely by DFT, which in a few left the potential's cell as it was.", "The density takes Pm's mass number as 145.", "Our list of phases has no other structure of this formula, so none was compared.", "Pm is calculated as trivalent, with its 4f electrons held in the core, so their moment and levels are left out. Its PAW file is pslibrary's, regenerated with an added f projector that was set by agreement with VASP.", "Holding 4f in the core leaves false steps in formation energy from one lanthanide to the next. The energy above the hull mostly cancels these steps. A frozen 4f shell overstates the lanthanides' contraction. In our r²SCAN tests against measured cells, insulators' volumes were typically 2% too large with Pr or Nd and 1 to 2% too small with Dy to Tm, against 0.5% too large with Y, La or Lu.", "Promethium has no stable isotope, so this crystal is radioactive.", "The gap in r²SCAN+rVV10 is usually too narrow, but the 4f levels that are left out, above all Pr's and Tb's, can really lie inside a wide gap, and make the real one narrower still."], "structure": {"cell": {"a": 7.665, "c": 13.362}, "sites": [["K", "2b", 0, 0, 0], ["Sr", "2c", "1/3", "2/3", 0.25], ["Pm", "2d", "2/3", "1/3", 0.25], ["Br", "12i", 0.0161, 0.37, 0.6269]], "relaxed_in": "r²SCAN+rVV10", "before_relaxation": {"source": "a calculated one from the Alexandria database", "space_group": "P-31c", "cell": {"a": 7.781, "c": 14.114}, "sites": [["K", "2b", 0, 0, 0], ["Sr", "2c", "1/3", "2/3", 0.25], ["Pm", "2d", "2/3", "1/3", 0.25], ["Br", "12i", 0.0175, 0.3728, 0.633]]}}, "values": {"formation_energy_eV_per_atom": -2.178, "energy_above_hull_meV_per_atom": 57, "band_gap_eV": 4.71, "gap_is_direct": false, "least_direct_gap_eV": 4.8, "density_g_per_cm3": 3.67, "volume_Å3_per_atom": 37.77, "magnetic_order_without_4f_moments": "none", "dimensions_of_bonding": 3, "is_polar": false, "nearest_neighbours_Å": {"Pm–Br": 2.87, "Sr–Br": 3.03, "K–Br": 3.25}, "neighbours": {"K": "6 Br at 3.25 Å [KBr₆ octahedron, angles 85 to 95°]", "Sr": "6 Br at 3.03 Å [SrBr₆ octahedron, angles 80 to 94°]", "Pm": "6 Br at 2.87 Å [PmBr₆ octahedron, angles 86 to 94°]", "Br": "1 Pm at 2.87 Å, 1 Sr at 3.03 Å and 1 K at 3.25 Å"}, "lowest_mixture_of_other_formulas": [{"formula": "K2PmBr5", "space_group": "Pnma", "share_of_atoms": 0.444, "formation_energy_eV_per_atom": -2.125, "structure_is_by_analogy": true}, {"formula": "SrBr2", "space_group": "P4/n", "share_of_atoms": 0.333, "formation_energy_eV_per_atom": -2.424, "structure_is_from": "the Materials Project"}, {"formula": "PmBr3", "space_group": "Cmcm", "share_of_atoms": 0.222, "formation_energy_eV_per_atom": -2.172, "structure_is_by_analogy": true}], "energy_above_that_mixture_meV_per_atom": 57}, "notes_on_the_results": {"notes": ["Through its 6 Br, Sr shares edges with 3 Pm. Through its 6 Br, Pm shares edges with 3 Sr. That count leaves out K.", "The formation energy is relative to bcc K, fcc Sr (ferromagnetic in r²SCAN+rVV10, unlike the real metal; the moments lower that metal by about 8 meV per Sr atom), double hcp Pm and solid Br₂.", "No moments survive from a start with parallel spins.", "The band gap is indirect, from Γ to M. The least direct gap lies at M."], "on_the_method": {"known_error": "On compounds with a large volume per atom in our tests, it missed measured formation enthalpies by 0.06 eV per atom and volumes by 1.7% on average. Its competing phases and elements may have used any of our builds. Put on one zero, their energies agreed within 0.13 meV per atom in nine of ten, but about one magnetic run in fifty ended in another state."}}, "run_times": {"relaxation_and_ground_state": ["The learned potential PET-OMat, first guess at the structure, which DFT may not use (18 atoms): 12 s on 4 vCPUs (AMD EPYC).", "Our DFT code, r²SCAN+rVV10 single point (18 atoms, 18 k-points, spin-polarised): 45 s on 4 vCPUs (Intel Xeon).", "Our DFT code, r²SCAN+rVV10 relaxation, 2 runs (18 atoms): 6 s (75 k-points, 2 steps) and 14 s (18 k-points, 6 steps) on 16 vCPUs.", "Our DFT code, r²SCAN+rVV10 single point with band energies, 2 runs (18 atoms, 18 k-points): 13 s (bands at 32 k-points) and 17 s (bands at 30 k-points) on 16 vCPUs (Intel Xeon).", "Together these used 17 vCPU-minutes."]}}